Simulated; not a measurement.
{"formula": "LuNiSi3", "space_group": "Cmmm", "property": "relaxed structure and ground state", "method": {"name": "revPBE+D3", "program": "dft", "in_general": "The crystal is relaxed with density functional theory in a plane-wave PAW code, using revPBE+D3, with spin. That is revPBE, a GGA functional, with the D3(BJ) correction for dispersion forces. DFT starts from a learned potential's guess (PET-MAD or PET-OMat) where that lies near the starting structure, and from the starting structure too where the guess goes far. A few collinear magnetic orders are tried wherever a moment survives, and the relaxation keeps the starting symmetry unless such an order lowers it. All this is at 0 K, for perfectly ordered crystals, without zero-point energy, spin–orbit coupling or a Hubbard U."}, "structure": {"cell": {"a": 3.826, "b": 20.669, "c": 3.809}, "sites": [["Lu", "4i", 0, 0.1694, 0], ["Ni", "4j", 0, 0.3881, 0.5], ["Si", "4i", 0, 0.444, 0], ["Si", "4j", 0, 0.0561, 0.5], ["Si", "4j", 0, 0.2817, 0.5]], "relaxed_in": "revPBE+D3", "starting_structure": "a calculated one, made by putting other elements into a structure from the Materials Project or the Crystallography Open Database and relaxing it with the learned potential PET-OMat", "before_relaxation": {"space_group": "Cmmm", "cell": {"a": 3.9, "b": 20.85, "c": 3.896}, "sites": [["Lu", "4i", 0, 0.1686, 0], ["Ni", "4j", 0, 0.3879, 0.5], ["Si", "4i", 0, 0.4437, 0], ["Si", "4j", 0, 0.0565, 0.5], ["Si", "4j", 0, 0.2814, 0.5]]}}, "values": {"volume_Å3_per_atom": 15.06, "density_g_per_cm3": 7.01, "formation_energy_eV_per_atom": -0.769, "band_gap_eV": 0.0, "magnetic_order": "none"}, "notes_on_the_results": {"notes": ["Relaxed LuNiSi₃: space group Cmmm, 10 atoms in the primitive cell, 15.06 Å³ per atom, 7.01 g/cm³", "Neighbours: Lu has 10 Si at 2.88 to 3.03 Å and 4 Ni at 2.95 Å. Ni has 5 Si (1 at 2.20 and 4 at 2.23 Å) and 4 Lu at 2.95 Å. Si1 has 2 Ni at 2.23 Å, 1 Si at 2.31 Å and 2 Lu at 3.03 Å [4 more Si at 2.70 Å]. Si2 has 2 Ni at 2.23 Å, 1 Si at 2.32 Å and 2 Lu at 3.02 Å [4 more Si at 2.70 Å]. Si3 has 1 Ni at 2.20 Å, 2 Si at 2.32 Å and 6 Lu (4 at 2.88 and 2 at 3.00 Å). The shortest Lu–Lu distance is 3.81 Å and Ni–Ni 3.81 Å.", "Formation energy: −0.769 eV per atom, from hcp Lu (space group P6_3/mmc), ferromagnetic fcc Ni (space group Fm-3m) and Si (space group Fd-3m).", "Magnetism: no moments. No lower state came from starting with parallel spins.", "Band gap (revPBE+D3): none, so it is a metal. The density of states at the Fermi level, averaged over about 0.1 eV, is 0.23 per eV per atom."]}, "run_times": {"this_calculation": ["The learned potential PET-OMat, first guess at the structure, which DFT may not use (10 atoms): 8 s on 4 vCPUs (AMD EPYC).", "revPBE+D3 single point, 5 runs (10 atoms): from 12 s (60 k-points, spin-polarised) to 40 s (640 k-points) on 4 vCPUs (Intel Xeon), summing to 1.8 min.", "revPBE+D3 relaxation (10 atoms, 240 k-points, 6 steps): 30 s on 4 vCPUs (Intel Xeon).", "revPBE+D3 relaxation (10 atoms, 640 k-points, 4 steps): 8 s on 16 vCPUs (AMD EPYC).", "revPBE+D3 single point with band energies (10 atoms, 280 k-points, bands at 280 k-points): 11 s on 16 vCPUs (AMD EPYC).", "s-dftd3, D3 dispersion energies at several volumes (10 atoms): 1 s on 4 vCPUs (AMD EPYC).", "Together these used 15 vCPU-minutes."]}}